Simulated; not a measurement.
{"formula": "BaRuRhP2", "space_group": "I-4m2", "property": "relaxed structure and formation energy", "method": {"name": "r²SCAN", "program": "dft", "known_error": "On compounds other than oxides and halides in our tests, it missed measured formation enthalpies by 0.06 eV per atom and volumes by 1.6% on average. Its competing phases and elements may have used any of our builds. Put on one zero, their energies agreed within 0.13 meV per atom in nine of ten, but about one magnetic run in fifty ended in another state."}, "notes": ["A learned potential took the relaxation's first steps, and DFT finished it. No distortion of lower symmetry was looked for, except any that an order of spins or orbitals brings, so the crystal may be unstable against one.", "The hull is built from a list of measured and predicted phases of these elements, in the same method. Most of those were relaxed by a learned potential and then loosely by DFT, which in a few left the potential's cell as it was.", "In our tests the cohesive energies of 22 transition metals missed by 0.4 eV per atom on average, and a compound carries its elements' errors in proportion.", "The states at the Fermi level are averaged over about 0.1 eV.", "The formation energy is relative to bcc Ba, hcp Ru, fcc Rh and black P (measured enthalpies usually start from red P or else from white P, which lies higher).", "Our list of phases has no other structure of this formula, so none was compared."], "values": {"formation_energy_eV_per_atom": -1.131, "energy_above_hull_meV_per_atom": 0, "cohesive_energy_eV_per_atom": 5.24, "band_gap_eV": 0.0, "states_at_fermi_level_per_eV_per_atom": 0.32, "unenhanced_sommerfeld_coefficient_mJ_per_K2_per_mol_of_atoms": 0.75, "density_g_per_cm3": 6.72, "volume_Å3_per_atom": 19.94, "magnetic_order": "none", "dimensions_of_bonding": 3, "is_polar": false, "nearest_neighbours_Å": {"Rh–P": 2.33, "Ru–P": 2.33, "Ba–P": 3.42}, "neighbours": {"Ba": "8 P at 3.42 Å [BaP₈ cube]", "Ru": "4 P at 2.33 Å and 4 Rh at 2.81 Å [RuP₄ tetrahedron, angles 106 to 118°]", "Rh": "4 P at 2.33 Å and 4 Ru at 2.81 Å [RhP₄ tetrahedron, angles 106 to 118°]", "P": "2 Ru at 2.33 Å, 2 Rh at 2.33 Å and 4 Ba at 3.42 Å"}, "shortest_distances_of_other_pairs_Å": {"Ba–Ru": 3.73, "Ba–Rh": 3.73, "Ba–Ba": 3.98, "Ru–Ru": 3.98, "Rh–Rh": 3.98}, "lowest_mixture_of_other_formulas": [{"formula": "BaRh2P2", "space_group": "I4/mmm", "share_of_atoms": 0.5, "formation_energy_eV_per_atom": -1.1, "structure_is_from": "the Materials Project"}, {"formula": "BaRu2P2", "space_group": "I4/mmm", "share_of_atoms": 0.5, "formation_energy_eV_per_atom": -1.083, "structure_is_from": "the Materials Project"}], "energy_above_that_mixture_meV_per_atom": -39}, "structure": {"cell": {"a": 3.978, "c": 12.602}, "sites": [["Ba", "2a", 0, 0, 0], ["Ru", "2c", 0, 0.5, 0.25], ["Rh", "2d", 0, 0.5, 0.75], ["P", "4e", 0, 0, 0.3456]], "relaxed_in": "r²SCAN", "before_relaxation": {"source": "a calculated one from the Open Quantum Materials Database", "space_group": "I-4m2", "cell": {"a": 4.012, "c": 12.568}, "sites": [["Ba", "2a", 0, 0, 0], ["Ru", "2c", 0, 0.5, 0.25], ["Rh", "2d", 0, 0.5, 0.75], ["P", "4e", 0, 0, 0.3469]]}}, "notes_on_the_results": {"notes": ["Through its 8 P, Ba shares faces with 4 Ba, edges with 4 Ba, 4 Ru and 4 Rh, and corners with 8 Ru and 8 Rh. Through its 4 P, Ru shares edges with 4 Ba and 4 Rh, and corners with 8 Ba and 4 Ru (Ru–P–Ru 118°). Through its 4 P, Rh shares edges with 4 Ba and 4 Ru, and corners with 8 Ba and 4 Rh (Rh–P–Rh 118°).", "The relaxed crystal is itself among the listed phases, one from Alexandria.", "No lower state came from starting with parallel or opposed spins."]}, "run_times": {"relaxation_and_ground_state": ["The learned potential PET-MAD, first guess at the structure, which DFT may not use (5 atoms): 14 s on 4 vCPUs (AMD EPYC).", "r²SCAN single point, 10 runs: from 5 s (5 atoms, 100 k-points, spin-polarised) to 32 s (10 atoms, 200 k-points, spin-polarised, light settings) on 4 vCPUs (AMD EPYC), summing to 2.1 min.", "r²SCAN single point (10 atoms, 288 k-points, spin-polarised, light settings): 24 s on 16 vCPUs (AMD EPYC).", "r²SCAN relaxation (5 atoms, 400 k-points, 5 steps): 12 s on 4 vCPUs (AMD EPYC).", "r²SCAN single point with band energies (5 atoms, 512 k-points, bands at 210 k-points): 20 s on 4 vCPUs (AMD EPYC).", "Together these used 18 vCPU-minutes."]}}